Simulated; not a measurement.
{"formula": "Cu2Ga2TeS3", "space_group": "C2", "property": "point defect", "of": {"defect": "Te vacancy"}, "method": {"name": "r²SCAN supercell at one k-point, searched from several starting structures in PBEsol, corrected for its size, and set against HSE06's band edges", "program": "VASP 6.6.1, with our DFT code for the band edges and the permittivity, and pydefect 0.10.1 for the correction", "known_error": "Seven anion vacancies' levels were 0.6 eV from measured ones on average; formation energies were 0.5 eV off for Schottky and Frenkel pairs, nearly all in halides, and a like calculation of neutral oxygen vacancies was 0.8 eV off."}, "notes": ["Charges from +2 to −2 were calculated, in a supercell of 48 atoms whose images lie 10.3 Å apart. There, at one mean-value k-point, away from Γ, VASP relaxed 13 defect structures with PBEsol, and then, with r²SCAN, the best at each charge that the defect held. A relaxation stops, often at its first step in the second functional, once it is predicted to gain under 4 meV more in the first or 8 meV in the second, and that gain is counted. One that runs out of steps may have up to 50 meV left. The size correction (after Kumagai and Oba) uses a static permittivity of 10.7 to 11.6 by axis.", "The remaining notes are on the crystal's structure and ground state.", "r²SCAN puts Cu's and Ag's filled d levels too high, so such a compound's gap is typically 0.6 to 1.1 eV too narrow, and can close."], "caution": "Some of these results are doubtful; see the notes after them.", "values": {"host_band_gap_eV": 1.77, "stable_charges": [2, 0, -1, -2], "further_charges_may_be_stable": true, "transition_levels": [{"charges": "+2/0", "above_valence_band_eV": 0.31, "below_conduction_band_eV": 1.46}, {"charges": "0/-1", "above_valence_band_eV": 1.4, "below_conduction_band_eV": 0.37}, {"charges": "-1/-2", "above_valence_band_eV": 1.62, "below_conduction_band_eV": 0.15}], "formation_energy_with_fermi_level_at_valence_band_top_eV": {"+2": 1.08, "+1": 2.07, "0": 1.7, "-1": 3.1, "-2": 4.72}, "formation_energy_with_fermi_level_in_mid_gap_eV": 1.7, "growth_for_these_energies": {"favours_the_defect": "most", "chemical_potentials_from_elements_at_0_K_eV": {"Te": -0.48}, "in_equilibrium_with": ["the phases into which the crystal would decompose, in its place", "solid CuGaTe₂ from the Materials Project", "solid Cu₅Ga (structure by analogy)", "solid GaTe from the Materials Project"]}, "opposite_growth": {"chemical_potentials_from_elements_at_0_K_eV": {"Te": 0.0}, "in_equilibrium_with": ["the phases into which the crystal would decompose, in its place", "elemental Te"], "adds_to_formation_energy_eV": 0.48}, "unpaired_electrons": {"+2": 0, "0": 0, "-1": 1, "-2": 0}, "capture_of_a_carrier": {"charge_before": -1, "captures": "hole", "zero_phonon_line_eV": 1.4, "relaxation_energy_eV": 0.3, "mean_phonon_energy_meV": 21, "huang_rhys_factor": 14.2, "classical_barrier_to_nonradiative_capture_eV": 1.03, "emission_peak_if_radiative_eV": 1.1, "emission_width_at_300_K_eV": 0.3}}, "structure": {"cell": {"a": 12.141, "b": 5.484, "c": 5.513, "beta": 116.31}, "sites": [["Cu", "4c", 0.1382, 0, 0.8629], ["Ga", "4c", 0.1301, 0.5417, 0.3961], ["Te", "2a", 0, 0.2593, 0], ["S", "2b", 0, 0.78, 0.5], ["S", "4c", 0.25, 0.2769, 0.746]], "relaxed_in": "r²SCAN", "starting_structure": "a calculated one from the Open Quantum Materials Database"}, "ground_state": {"method": "r²SCAN", "program": "our DFT code", "energy_above_hull_meV_per_atom": 42, "magnetic_order": "none"}, "notes_on_the_results": {"notes": ["Aligned by the mean electrostatic potential, HSE06's valence-band top lies 0.63 eV below r²SCAN's, and its conduction-band bottom 0.17 eV above r²SCAN's, whose gap is 0.98 eV with the supercell's settings. These values leave out spin–orbit coupling, which narrows the ground state's gap by 0.02 eV. Unless it is said below, a deep level stays put while those edges move, so its depth changes by that edge's shift.", "The level (+2/0) takes more than one electron at once (negative U), and there the charge +1 lies 0.69 eV higher.", "At a charge of +2, its 2 nearest Cu (at first 2.56 Å away) move about 0.3 Å outwards, and its 2 nearest Ga (at first 2.57 Å away) move about 0.75 Å outwards. At a charge of 0, its 2 nearest Cu (at first 2.56 Å away) move about 0.25 Å outwards, and its 2 nearest Ga (at first 2.57 Å away) move about 0.55 Å inwards. At a charge of −1, with one unpaired electron and 44% of the atoms' spin on two Ga, its 2 nearest Cu (at first 2.56 Å away) move about 0.2 Å outwards, and its 2 nearest Ga (at first 2.57 Å away) move about 0.65 Å inwards. At a charge of −2, its 2 nearest Cu (at first 2.56 Å away) move about 0.15 Å outwards, and its 2 nearest Ga (at first 2.57 Å away) move about 0.75 Å inwards.", "These energies put the crystal 42 meV per atom above its competing phases of other formulas, so it is taken as level with them, which narrows the chemical potentials' range or fixes them.", "At a charge of −1 the defect can capture a hole from the valence-band top, which frees 1.40 eV. The atoms then move, by 3.9 amu^½ Å in mass-weighted distance, and give 0.30 eV to phonons, so the emission peaks at 1.10 eV. Of that relaxation, 0.04 eV is the correction for the cell's size, mostly for the ions' polarisation beyond it. The motion and its forces are only those within the cell. By the forces that set off that motion, the phonons' mean energy is 21 meV, and so the Huang–Rhys factor is 14. That makes the band 0.18 eV wide at half its height in the cold, and 0.30 eV at 300 K. The two states' parabolas cross 1.0 eV up, which is the classical barrier to capture without light. Any error in HSE06's gap passes into these energies. Stiff modes rule the phonons' mean energy, so the Huang–Rhys factor is a lower bound. In our tests in GaN, this method's emission peaks were 0.15 to 0.9 eV too low.", "That near the conduction-band bottom, and at so high a charge, (−1/−2) may not lie in the gap at all, given the error of the correction for the cell's size.", "With the Fermi level at the conduction-band bottom, S on Te's site and a distant vacancy of S together cost 0.5 eV less, so there this vacancy may turn into such a pair.", "The level (+2/0) lies inside r²SCAN's own valence band, and would leave the gap if it moved with that edge to HSE06's. The level (−1/−2) lies inside r²SCAN's own conduction band, and would leave the gap if it moved with that edge to HSE06's. The charge −1 is stable by only 0.11 eV, which is within this method's error, so it may not be stable at all."]}, "run_times": {"this_property": ["Our DFT code, r²SCAN single point (8 atoms, 60 k-points): 8 s on 4 vCPUs (AMD EPYC).", "Our DFT code, HSE06 single point with band energies (8 atoms, 5×5×5 k-mesh, bands at 3 k-points): 2.5 min on 16 vCPUs (AMD EPYC).", "Our DFT code, r²SCAN single point with band energies (8 atoms, 128 k-points, bands at 4 k-points): 13 s on 4 vCPUs (AMD EPYC).", "Our DFT code, r²SCAN DFPT Γ-point phonons, permittivity and Born charges with their ground state (8 atoms, 128 k-points, 432-point k-mesh for the density and further k-points of its own for the field's response): 2.4 min on 16 vCPUs (AMD EPYC).", "pydefect, finite-size charge corrections, 17 runs: 2 to 3 s each on 4 vCPUs (AMD EPYC), summing to 40 s.", "Its runs, timed or not, include those on the perfect crystal, and any on an element, but not those behind its hull of competing phases."]}}